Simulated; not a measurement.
{"compound": "Re(C5H4I)(CO)3", "formula": "C8H4IO3Re", "g_per_mol": 461.2, "ligands_with_charges_guessed_from_their_bond_lengths": {"C5H4I": "Ic1cc[cH-]c1, bound by 5 C", "CO": "[C-]#[O+], bound by 1 C"}, "crystal": "The start is a measured structure (at 100 K, Romanov et al., 2009, doi:10.1107/S0108270109035902; COD 2017414). As it's used here, it's in P2_12_12_1 and is made of molecules, with 4 C8H4IO3Re in a primitive cell.", "method": "Plane-wave PAW DFT in VASP 6.6.1, at 520 eV, without spin–orbit coupling. rev-vdW-DF2 relaxed the crystal, with its cell and in its starting symmetry unless a mode at Γ proved clearly unstable, and the free molecule. r²SCAN-D4, r²SCAN+rVV10 and, in all but the dearest crystals, PBE0-D4 are single points on those structures. The compound is taken to stay this crystal and to evaporate whole: melting, other crystal forms, the loss of a ligand and decomposition weren't calculated, so a value doesn't show that it can be sublimed. Each molecule is in a cube that keeps it over 9 Å from its images, with a dipole correction. The crystal's k-mesh is 2×2×2 for its energies, in a primitive cell of 7.5×10.9×12.0 Å. PBE0's exact exchange is cut off at 7 Å in both phases. No larger or smaller molecule was tried in the vapour. Every method shares rev-vdW-DF2's harmonic vibrations. The crystal has no thermal expansion or disorder, which overstates the entropy of sublimation and the pressure. The gas is ideal, with one conformer and any mirror image. Above its melting point the real pressure is the liquid's, which is lower. The vibrations come from finite differences, of 0.007 Å in the gas and 0.007 Å in the crystal, in a cell of 136 atoms at one k-point, with Phonopy and no dipole–dipole correction. Imaginary modes count as real, and none as under 8 cm⁻¹. By our own approximation, each group that can turn has a weak further spring, so that its entropy tends to a free rotor's and doesn't grow without limit.", "known_errors": ["In a check against measurements, rev-vdW-DF2 met our marks for enthalpies and temperatures, but missed our mark for changes between like compounds. They're mostly halides, carbonyls, cyclopentadienyls and β-diketonates, with no amide or alkoxide. Some vibrations, single points and gases' shapes were redone after its first scores.", "On 69 measured crystals the enthalpy's mean error was 13% in rev-vdW-DF2, 13% in r²SCAN-D4, 19% in r²SCAN+rVV10 and 11% in PBE0-D4, with biases of +8%, +3%, +17% and +3%. Part of that is the measurements', as two of one compound differ by 13% on average, in the 39 that have several. In rev-vdW-DF2 the change between 92 like pairs was off by 14 kJ/mol (81% of its mean size), with the right sign in 40 of the 53 changes of 10 kJ/mol or more.", "On 29, the kelvins at which a measured pressure is reached were off by 8%, 12%, 8% and 12%, in that order of methods, and the pressures by a mean 1.0, 1.6, 1.0 and 1.7 powers of ten. For the 16 metal-organics, hypothetical packings included, log10 of the calculated pressure over the measured one averaged +1.2, +1.9, +0.1 and +2.4, and 9 M(acac)3's entropies of sublimation were 12 to 20% too high, which r²SCAN+rVV10's high enthalpies offset.", "Hypothetical packings were off by 24% in 25 enthalpies and 15% in 6 temperatures, in rev-vdW-DF2. The worst temperature, ZrBr4's, was off by -44%.", "A second DFT program, our DFT code, repeated 44 early crystals' static energies on the same structures. It differed by a mean 1.5% in r²SCAN+rVV10, but was always lower in rev-vdW-DF2: by 4 to 7% for compounds with carbon, and by up to 18% for halides.", "In small crystals, 680 eV (six tested) or finer grids (five) moved the static energies by 0.6% at most. Another 3 Å on the least vacuum and the mesh's least repeat (eleven) moved them by up to 0.3%, or 2% in SbI3. A larger cell for the vibrations moved six crystals' entropies by up to 1.6%, and their lowest optical modes by up to 7%, but in 39 whose first cell had forces of over 0.04 eV/Å it moved the entropy by up to 6%, and in 17 of those a low mode by 10 to 58%. ", "For a random 30 early molecules of over 35 atoms, a longer search of the gas's shapes, from another seed, gained at most 0.6 kJ/mol (0.3% of the static energy). "], "spin": {"net_unpaired_electrons": "0", "about": "No other spin of the crystal's own molecule was calculated."}, "sublimation": [{"change": "Re(C5H4I)(CO)3, crystal → Re(C5H4I)(CO)3, gas", "static_energy_kJ_per_mol": {"rev-vdW-DF2": 100.9, "r²SCAN-D4": 95.4, "r²SCAN+rVV10": 108.0, "PBE0-D4": 102.4, "range": "12.6 kJ/mol, 12% of their mean size"}, "enthalpy_at_298_K_kJ_per_mol": {"rev-vdW-DF2": 95.7, "r²SCAN-D4": 90.3, "r²SCAN+rVV10": 102.8, "PBE0-D4": 97.2, "range": "12.5 kJ/mol, 13% of their mean size"}, "entropy_at_298_K_and_1_bar_J_per_mol_K": 213, "zero_point_change_kJ_per_mol": -2.3}], "vapour_pressure_over_the_crystal": {"°C": [25, 75, 125], "log10_Pa": {"r²SCAN-D4": [0.3, 2.6, 4.3], "r²SCAN+rVV10": [-1.9, 0.7, 2.6], "PBE0-D4": [-0.9, 1.5, 3.4]}, "K_at_which_it_is_133_Pa_(1_Torr)": {"rev-vdW-DF2": 357, "r²SCAN-D4": 337, "r²SCAN+rVV10": 384, "PBE0-D4": 363, "range": "47 K, 13% of their mean size"}}, "parts_of_the_first_static_energy_kJ_per_mol": {"parting_the_rigid_molecules_in_rev-vdW-DF2": 102.2, "their_relaxing_in_the_gas_in_rev-vdW-DF2": -1.3, "the_D4_term_of_r²SCAN-D4": 50.6, "the_D4_term_of_PBE0-D4": 95.3}, "in_rev-vdW-DF2": {"mean_bonds_Å": {"measured": {"Re–C": 2.153}, "relaxed_crystal": {"Re–C": 2.17}, "gas": {"Re–C": 2.171}}, "crystal": {"density_g_per_cm3": 3.119, "short_contacts_between_molecules_Å": {"I···O": 3.19, "O···H": 2.39, "C···H": 2.83, "Re···C": 4.17}, "lowest_optical_modes_at_Γ_cm-1": "21 25 25 28 29 30 34 34 34 36 40 40", "space_group": "P2_12_12_1", "hall_symbol": "P 2ac 2ab", "cell_Å_and_degrees": [7.47, 10.935, 12.024, 90.0, 90.0, 90.0], "fractional_sites": "Re 0.8194 0.0172 0.5565; I 0.2613 0.8518 0.6438; O 0.5568 0.1319 0.7243; O 0.7545 0.7620 0.6584; O 0.5210 0.9842 0.3814; C 0.6530 0.0854 0.6594; C 0.7739 0.8588 0.6183; C 0.6319 0.9938 0.4498; C 0.0000 0.1886 0.5399; C 0.0027 0.1249 0.4363; C 0.0785 0.1105 0.6232; C 0.0836 0.0071 0.4534; C 0.1298 0.9996 0.5689; H 0.9478 0.2802 0.5545; H 0.9532 0.1600 0.3574; H 0.0982 0.1323 0.7106; H 0.1097 0.9380 0.3905"}, "gas": {"Re(C5H4I)(CO)3": {"search": "The learned potential OrbMol-v2 relaxed 24 shaken starts, with any groups turned, and no other isomer tried. DFT relaxed the shape that it has in the crystal's start, and the potential's lowest. They ended within 0.3 kJ/mol. One ring was then turned halfway to its next atom and it was relaxed again, which gained under 0.3 kJ/mol, if anything.", "ligand_atoms_at_bonding_distance": "Re has 8 C", "dipole_D": 4.7, "symmetry_within_0.3_Å": {"symmetry_number": 1}, "lowest_modes_cm-1": "7i 47 83 83 91 95 110 209 264 312 321 395", "structure_Å": "Re 0.556 0.644 0.685; I -1.476 -1.665 -1.814; O 2.137 2.444 2.629; O -2.073 2.163 1.236; O 1.189 2.481 -1.712; C 1.519 1.799 1.875; C -1.056 1.626 1.026; C 0.942 1.821 -0.780; C 0.833 -1.349 1.851; C 1.897 -1.245 0.889; C -0.400 -1.418 1.138; C 1.316 -1.251 -0.413; C -0.107 -1.372 -0.267; H 0.946 -1.382 2.931; H 2.959 -1.185 1.112; H -1.393 -1.515 1.571; H 1.850 -1.198 -1.359"}}}, "doubts": ["Some of these results are doubtful; see the notes after them."], "notes_on_the_results": {"doubts": ["Free Re(C5H4I)(CO)3 has 1 mode under 15 cm⁻¹ in size. Unless it's only a group's turning, such a mode swings too far in the harmonic model, and each may overstate the pressure two to four times."]}, "run_times": ["r²SCAN single point on a molecule, to choose its spin, in VASP (17 atoms): 100 s on 16 vCPUs (AMD EPYC).", "rev-vdW-DF2 relaxation of a crystal and its cell in VASP (68 atoms): 683 s on 16 vCPUs (AMD EPYC).", "rev-vdW-DF2 force constants of a crystal by finite differences in VASP, 2 runs (136 atoms): 7,398 to 20,235 s each on 16 vCPUs (AMD EPYC, Intel Xeon).", "phonons and free energies from the force constants, in Phonopy (68 atoms): 3 s on 4 vCPUs (AMD EPYC).", "single points on a crystal, up to r²SCAN+rVV10, in VASP (68 atoms): 329 s on 16 vCPUs (AMD EPYC).", "single points on a crystal, up to PBE0, in VASP (68 atoms): 1,449 s on 16 vCPUs (AMD EPYC).", "rev-vdW-DF2 single point on a molecule in its crystal's shape, in VASP (17 atoms): 75 s on 16 vCPUs (AMD EPYC).", "a search of a molecule's shapes, with the learned potential OrbMol-v2 (17 atoms): 53 s on 8 vCPUs (AMD EPYC).", "rev-vdW-DF2 relaxation of a molecule in VASP, 3 runs (17 atoms): 609 to 954 s each on 16 vCPUs (AMD EPYC, Intel Xeon).", "rev-vdW-DF2 force constants of a molecule by finite differences in VASP (17 atoms): 1,981 s on 16 vCPUs (Intel Xeon).", "single points on a molecule, up to r²SCAN+rVV10, in VASP (17 atoms): 441 s on 16 vCPUs (AMD EPYC).", "single points on a molecule, up to PBE0, in VASP (17 atoms): 174 s on 16 vCPUs (Intel Xeon)."]}